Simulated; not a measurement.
{"formula": "Tl3ScPu2Se6", "space_group": "C2/m", "property": "magnetic ground state among collinear orders", "method": {"name": "r²SCAN+rVV10", "program": "dft", "known_error": "On compounds of Ce, Yb and the actinides in our tests, it told rightly whether a magnet has a net moment or is an antiferromagnet in 29 of 41, and gave moments to 30 of 43 that have no magnetic order."}, "notes": ["The moments are spins alone, and a site's is that within a sphere whose radius is about 0.4 of its atom's shortest bond.", "A label such as Se1 counts that element's sites, in the structure's order.", "The values with spin–orbit coupling rest on a further run, with no atom moved and the spins started along c. All the others leave it out. A small change in an actinide's spin doesn't show that the coupling matters little.", "A partly filled 5f shell has several states in r²SCAN, and a calculation can end in one that is up to 0.1 eV per atom above the lowest, with another gap and another ranking of the magnetic orders.", "The moments on plutonium are the spins alone, without the orbital moment, which opposes the spin and is usually as large or larger. The real moments on plutonium, and their order, may be quite different, or they may vanish. With five 5f electrons plutonium's real moment is about 1 μB at most, and with six it is zero, so a larger spin here doesn't mean a larger real moment.", "r²SCAN puts the filled 5f levels of plutonium too high and the empty ones too low, so the real gap may be much wider than r²SCAN's.", "With spin–orbit coupling a gap in r²SCAN+rVV10 is usually too narrow, so it needn't be nearer the real one than the gap without."], "caution": "Some of these results are doubtful; see the notes after them.", "structure": {"cell": {"a": 7.204, "b": 12.441, "c": 7.981, "beta": 107.4}, "sites": [["Tl", "2a", 0, 0, 0], ["Tl", "4g", 0, 0.329, 0], ["Sc", "2d", 0, 0.5, 0.5], ["Pu", "4h", 0, 0.1661, 0.5], ["Se", "4i", 0.2534, 0, 0.7077], ["Se", "8j", 0.2253, 0.3422, 0.7024]], "relaxed_in": "r²SCAN+rVV10", "starting_structure": "a calculated one from the Alexandria database"}, "values": {"magnetic_order": "antiferromagnetic", "kind_of_order_is_decided_in_this_method": true, "net_moment_μB_per_formula_unit": 0.0, "site_moments_μB": {"Pu": [4.82, -4.82], "Se1": [0.05, -0.05], "Se2": [0.05, -0.05, 0.0]}, "with_spin_orbit": {"sizes_of_spin_moments_μB": {"Pu": 4.63}}, "without_it_on_the_same_k_points": {"sizes_of_spin_moments_μB": {"Pu": 4.82}}}, "ground_state": {"method": "r²SCAN+rVV10", "program": "dft", "energy_above_hull_meV_per_atom": 6}, "notes_on_the_results": {"notes": ["By their coarse meshes of k-points, the list's energies can be several meV off.", "Spins are parallel out to 4.13 Å, and opposed in half of the Pu–Pu pairs at 4.16 Å.", "This is the lowest state found from 11 collinear starts. The list's distances and energies, per Pu, are from rougher runs with fewer k-points, on the structure relaxed from parallel spins. With the two compared states relaxed and with the full k-points, this state lies 5.0 meV per Pu below parallel spins. The list leaves out further states, from +0.1 up.", "In its magnetic order, a distortion shifts atoms by up to 0.02 Å, which is averaged out in the structure that is given.", "The ground state's band edges weren't searched for again with spin–orbit coupling, so its gap with that may be too wide."]}}